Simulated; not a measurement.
{"formula": "Ca2Pd2Zn3", "space_group": "C2/m", "property": "optical response and colour of a metal", "method": {"name": "r²SCAN", "program": "dft", "known_error": "In our tests on 21 metals, its reflectance near 633 nm missed the measured one by 4 percentage points in the median, but by 19 to 28 in copper, TiN and AuAl₂, and in an earlier test by 38 in VN."}, "notes": ["The spectrum is that of independent particles, without local fields or spin–orbit coupling. The free electrons' damping isn't calculated, but taken as 0.1 eV. The transitions between bands are smeared by 0.1 eV, and their lifetimes, which would smooth peaks and dips, are left out.", "A reflectance is a flat surface's at normal incidence, and the colour is that of its mirror reflection in daylight. They and ε are means over polarisations. The film is free-standing and has that mean ε, and the sunlight is AM1.5G. The sphere is far smaller than the wavelength, and a value for a range is a mean over photon energy.", "The lowest plasmon is taken as the first energy at which ε₁ rises through zero with an ε₂ under 2, or under 5 if that zero is sharp. The strongest peak of energy loss can lie far higher."], "structure": {"cell": {"a": 10.24, "b": 4.149, "c": 7.108, "beta": 114.74}, "sites": [["Ca", "4i", 0.3606, 0, 0.234], ["Pd", "4i", 0.367, 0, 0.7975], ["Zn", "2a", 0, 0, 0], ["Zn", "4i", 0.146, 0, 0.4358]], "relaxed_in": "r²SCAN", "starting_structure": "a calculated one from the Alexandria database"}, "values": {"unscreened_plasma_energy_of_free_electrons_eV": 4.99, "least_unscreened_plasma_energy_over_polarisations_eV": 4.15, "polarisation_of_plasmon_and_onset": "in the direction in which the crystal conducts best", "lowest_plasmon_eV": 7.4, "interband_onset_eV": null, "reflectance_percent": {"450 nm": 46, "550 nm": 64, "633 nm": 72, "650 nm": 74}, "permittivity_at_633_nm": {"ε1": -12, "ε2": 8.1}, "interband_ε2": {"0.5 eV": 79, "0.75 eV": 55, "1 eV": 40, "1.25 eV": 24, "1.5 eV": 15, "2 eV": 7.4, "3 eV": 6.9, "5 eV": 3.9}, "plasmonic_quality_−ε1/ε2_at_633_nm": 1.5, "colour_CIELAB": {"L*": 84, "a*": 0, "b*": 17, "C*": 17}, "sunlight_absorbed_by_an_opaque_piece_percent": 30, "daylight_through_a_10_nm_film_percent": 47, "width_of_hyperbolic_range_eV": 0.0, "absorption_of_a_small_sphere_in_water_um2_per_um3": {"400 to 700 nm": 32, "700 to 1350 nm": 4.3}, "mean_interband_ε2_from_800_to_2500_nm": 40}, "ground_state": {"method": "r²SCAN", "program": "dft", "energy_above_hull_meV_per_atom": 12, "magnetic_order": "none"}, "notes_on_the_results": {"notes": ["The free electrons' plasma energy is 4.99 eV (5.4 along b, 5.3 at 45° from c and 4.2 at 21° from a). The plasmon is given for light polarised in the direction in which the crystal conducts best. With the transitions between bands, the lowest plasmon lies at 7.40 eV, where that polarisation's ε₁ rises through zero and ε₂, with the free electrons' part, is 1.9.", "Up to 8 eV, the mean ε₂ of the transitions between bands has a local peak of 6.9 at 3.1 eV. For light polarised in the direction in which the crystal conducts best, the ε₂ of the transitions between bands is already over 1 at 0.3 eV, the lowest energy that is looked at, so no onset is given. A clear window, in which it stays under 1 just above the plasmon, is looked for only where the plasmon lies under 5 eV.", "At 633 nm, by axis, ε is −17 + 9.7i along b, −13 + 6.7i at 41° from c and −5.9 + 7.9i at 16° from a. Depending on the polarisation, the reflectance runs from 59 to 80%, a contrast of 21 points.", "The absorption of a small sphere of it in water has no strong, clear peak between 0.5 and 5 eV, but rises to 106 μm² per μm³ by 5 eV. The sphere's plasmon needs ε₁ near −3.5 and a small ε₂.", "From 2.63 eV to 4.60 eV, ε₁ is negative for one polarisation and positive for another, and that is the widest of several such stretches. But to count as hyperbolic it has to be larger in size than ε₂ in both, and no such range is 0.05 eV wide. Within that stretch it comes nearest at 3.68 eV, where ε is −3.5 + 5.8i at 49° from a and 1.4 + 5.9i at 25° from c."]}, "run_times": {"this_property": ["r²SCAN single point with independent-particle optics (7 atoms, 450 k-points, 108 bands, k·p interpolation between the k-points): 1.7 min on 4 vCPUs (AMD EPYC)."]}}